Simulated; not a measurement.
{"formula": "Tl6O2Se", "space_group": "P31m", "property": "spin–orbit splittings at the band edges", "method": {"name": "r²SCAN with spin–orbit coupling", "program": "dft", "known_error": "In our tests on 11 semiconductors with no atom heavier than tellurium, r²SCAN's split-off energies were typically 5% under the measured ones (in Carrier and Wei, arXiv:cond-mat/0403409), while its gaps are usually too narrow, and its spin splittings have had only one test against measurement (Sakano et al., arXiv:1205.3005)."}, "notes": ["The bands, and so the gap, were made self-consistent with spin–orbit coupling, with no atom moved.", "The remaining notes are on the crystal's structure and ground state.", "Without spin–orbit coupling, a narrow gap in r²SCAN+rVV10 of a compound of Sb, Te, Hg or Tl can be too wide as well as too narrow.", "With spin–orbit coupling a gap in r²SCAN+rVV10 is usually too narrow, so it needn't be nearer the real one than the gap without."], "caution": "The crystal's structure or ground state is in some doubt; see the notes after the results.", "structure": {"cell": {"a": 6.461, "c": 6.373}, "sites": [["Tl", "3c", 0.3371, 0, 0], ["Tl", "3c", 0.5732, 0, 0.4843], ["O", "2b", "1/3", "2/3", 0.209], ["Se", "1a", 0, 0, 0.3442]], "relaxed_in": "r²SCAN+rVV10", "starting_structure": "a calculated one, made by putting other elements into a structure from the Materials Project or the Crystallography Open Database and relaxing it with the learned potential PET-OMat"}, "values": {"r²SCAN_gap_without_the_coupling_eV": 0.81, "r²SCAN_gap_with_the_coupling_eV": 0.7, "valence_top_at": "L", "conduction_bottom_at": "Γ", "valence_spin_splitting_meV": 0, "valence_spin_splitting_coefficient_α_eV_Å": 0.13, "conduction_spin_splitting_meV": 0, "conduction_spin_splitting_coefficient_α_eV_Å": 0.2}, "ground_state": {"method": "r²SCAN+rVV10", "program": "dft", "energy_above_hull_meV_per_atom": 38, "magnetic_order": "none"}, "notes_on_the_results": {"notes": ["Without the coupling, neither edge is a threefold level that lies clear of the other bands, so no split-off energy is given.", "Spins at the valence edge: the band's two branches lie within 1 meV of each other. Near L they part by 2αk, with a linear coefficient α of 0.13 eV Å roughly along [0 2 3], 0.09 along [2 1 0], and next to nothing at right angles to both. The spins mix Rashba's pattern with Dresselhaus's. Their component along any one axis makes up at most 70% of their squared length, with each direction of k weighted by its splitting squared. The points that are equivalent to it, or nearly, have other axes, and over them all the share is 40%. Rashba's pattern makes up 63% of the spins' squared length, with the same weights.", "Spins at the conduction edge: the band's two branches lie within 1 meV of each other. Near Γ they part by 2αk, with a linear coefficient α of 0.20 eV Å across [0 0 1] and next to nothing along it. The spins circle round the point at right angles to k, in Rashba's pattern. Their component along any one axis makes up at most 50% of their squared length, with each direction of k weighted by its splitting squared. Rashba's pattern makes up 100% of the spins' squared length, with the same weights.", "The remaining notes are on the crystal's structure and ground state.", "The crystal's relaxation moved far from the starting structure."]}, "run_times": {"this_property": ["r²SCAN single point, 2 runs (9 atoms): 7 s (4×4×4 k-mesh) and 21 s (192 k-points) on 4 vCPUs.", "r²SCAN single point with band energies (9 atoms, 5×5×5 k-mesh, bands at 106 k-points): 11 s on 16 vCPUs (Intel Xeon).", "r²SCAN single point with band energies (9 atoms, 5×5×5 k-mesh, bands at 30 k-points): 19 s on 4 vCPUs (Intel Xeon).", "r²SCAN+SOC single point with band energies (9 atoms, 81 k-points, with a search for the band edges over many further k-points): 23 s on 16 vCPUs (Intel Xeon).", "Together these used 12 vCPU-minutes."]}}